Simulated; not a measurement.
{"series": "Guests making the same hops into vacancies of amorphous Zr₄₁Si₁₁N₄₈, in which only the guest changes", "guest": "Sn", "host": "amorphous Zr₄₁Si₁₁N₄₈", "what": "One Sn atom on a site of Zr, hopping into a vacancy of that site's element beside it. A real glass needn't diffuse by vacancies, which can close up, above all when it's warm.", "method": "Plane-wave PAW DFT in our DFT code, in neutral cells at the host's own lattice, with a Gaussian smearing of 0.1 eV and no vibrational terms. r²SCAN relaxed the atoms to about 0.025 eV/Å, and ran climbing-image elastic bands to 0.06, at the one k-point (¼, ¼, ¼) and without the program's default test that a top has only one unstable direction. Its energies are single points with a search for lower electronic states, on a shifted 2×2×2 mesh, with a smooth cutoff centred on 510 eV, and are extrapolated to no smearing. PBEsol and RPBE have the same structures, scaled to the host's volume in that functional, with no relaxation or search of their own, so a very low barrier can come out negative. They start from r²SCAN's state, or for a foreign guest from V to Ni afresh, with a moment on it.", "search": "The learned potential PET-MAD-S 1.6 tried 24 random vacancies, each with up to three of its nearest like atoms. 19 stayed open at both ends of a hop with a barrier, and each took its easiest such hop. r²SCAN ran 11 of them for the host's own atom, and these are among those that it confirmed. So they aren't a fair sample of all its sites, and probably favour that atom over a guest. A guest starts from that atom's band. The potential also relaxed three bowed paths for it, and r²SCAN ran the lowest that went another way, if that was about as low. Other neighbours' hops, and the vacancy's way back round the guest, weren't tried.", "definitions": "The substitution energy is that of exchanging a host atom for the guest, with both elements as reservoirs. It and the binding count from any lower state to which the host relaxed once its atom was put back (host_settled_by_eV). A vacancy's formation energy is against its own element too. The binding is positive where the guest makes the vacancy cheaper to form. The barrier is the path's top over its start. The activation over the host's own atom is the guest's barrier, less that atom's on the same hop and less the binding. An element's reference is its crystal, relaxed in each functional: white (β) Sn; hexagonal close-packed Zr. A rate is (kT/h) exp(−barrier/kT), with that prefactor assumed, for a guest that is already at the start. It ignores the hop back, and so is no rate of diffusion. Neighbours lie within 0.45 Å of the sum of the two covalent radii. Charges and volumes are Bader's, and are null where the program warned of unstable basins at or beside the guest, and for Be, whose charges proved erratic. Moments are Hirshfeld's, and in a host that is otherwise no magnet a small one on the cell alone may be an artefact. atoms_near lists those within 3.6 Å of the guest, by their x, y and z from it in Å. band is at the one k-point, and gives each image's distance of the guest from its start in Å, and its energy in eV. Of the other bands, an unfinished one was usually stopped as too high, so its top is no saddle, and one to no well ends under 0.05 eV below its top. band's_warnings are the program's own codes. estimated_change_at_a_relaxed_volume_eV comes from the pressures and the bulk modulus, and isn't included in any value.", "lab_check": "This sort of host hasn't been checked. In metallic glasses, changes between guests in the main method's mean activation over the host's own atom missed those in measured activation energies of diffusion by 105% of their size.", "known_errors": "Sites differ, and one guest's barriers in one host scatter by a median 60% of their mean. A missed path leaves a barrier too high. Twice as many bowed paths from another seed moved 48 barriers by a mean of 0.000 eV (0.0% of their mean size). Going from the one k-point to the mesh moved 1309 barriers of voids and vacancies by a mean of 0.05 eV (5% of their mean size), and a 3×3×3 mesh then moved 16 voids' barriers by a mean of 0.02 eV (1% of their mean size). VASP's r²SCAN, on the same structures, differed from 23 barriers by a mean of 0.005 eV (0.5% of their mean size). The test of a top's order left 13 voids' barriers unchanged, 12 of them in metallic glasses. Three more, in trial cells of nitrides, gave no comparison, as the repeat found a lower start. No larger cell was tried.", "the_host": {"cells": "3 periodic cells with no surface, chosen from four or five for a low energy and no strong Bragg peak, though so small a cell can be partly ordered or demixed. Learned potentials quenched them from the melt (NEP89, under 1 GPa, at about 100 and 500 K/ps; PET-MAD-S 1.6 at about 200 K/ps), with springs to keep hot anions from pairing. The learned PET-MAD-S 1.6 annealed each briefly and kept whichever of 430 or more local disturbances, swaps of unlike atoms among them, lowered it, and r²SCAN relaxed it to about zero stress. Such a glass can still settle further, and a deposited film can be more porous, less pure or crystalline.", "atoms_in_a_cell": {"N": 54, "Si": 12, "Zr": 46}, "in_r²SCAN_without_spin": {"density_g_cm3": 5.44, "one_cell's_rough_bulk_modulus_GPa": 140, "states_at_the_Fermi_level_per_eV_and_atom": 0.15}}, "over_the_hops": {"on_Zr_sites": {"substitution_energy_eV": {"count": 4, "mean": {"r²SCAN": 4.29, "PBEsol": 4.28, "RPBE": 4.15}, "r²SCAN's_range": [2.99, 4.97], "r²SCAN's_standard_error": 0.47, "methods'_agreement_beyond_0.05_eV": {"on_each_member's_sign": {"agree": 4, "disagree": 0}, "on_each_pair's_order": {"agree": 5, "disagree": 0, "too_close_to_tell": 1}}}, "binding_to_the_vacancy_eV": {"count": 3, "mean": {"PBEsol": 0.14, "RPBE": 0.2}, "r²SCAN's_range": [0.03], "r²SCAN's_standard_error": 0.14, "methods'_agreement_beyond_0.05_eV": {"on_each_member's_sign": {"agree": 1, "disagree": 0, "too_close_to_tell": 2}, "on_each_pair's_order": {"agree": 2, "disagree": 0, "too_close_to_tell": 1}}}, "barrier_eV": {"count": 4, "mean": {"r²SCAN": 1.0, "PBEsol": 0.96, "RPBE": 0.87}, "r²SCAN's_range": [0.32], "r²SCAN's_standard_error": 0.3, "methods'_agreement_beyond_0.05_eV": {"on_each_member's_sign": {"agree": 4, "disagree": 0}, "on_each_pair's_order": {"agree": 6, "disagree": 0}}}, "activation_over_the_host's_own_atom_eV": {"count": 3, "mean": {"PBEsol": -1.52, "RPBE": -1.4}, "r²SCAN's_range": [-0.74], "r²SCAN's_standard_error": 0.47, "methods'_agreement_beyond_0.05_eV": {"on_each_member's_sign": {"agree": 3, "disagree": 0}, "on_each_pair's_order": {"agree": 3, "disagree": 0}}}}}, "hops": [{"hop": 1, "cell": 1, "between_sites_of": "Zr", "doubts": ["Some of these results are doubtful; see the notes after them."], "barrier_eV": {"r²SCAN": 0.72, "PBEsol": 0.69, "RPBE": 0.68}, "end_over_start_eV": {"r²SCAN": 0.28, "PBEsol": 0.19, "RPBE": 0.3}, "binding_to_the_vacancy_eV": {"PBEsol": 0.28, "RPBE": 0.52}, "activation_over_the_host's_own_atom_eV": {"PBEsol": -2.36}, "barrier_of_the_host's_own_atom_eV": {"r²SCAN": 2.61, "PBEsol": 2.78, "RPBE": 2.51}, "vacancy's_formation_energy_with_no_guest_eV": {"r²SCAN": 1.91, "PBEsol": 2.04, "RPBE": 1.53}, "log10_of_the_hop's_rate_per_s": {"100 °C": {"r²SCAN": 3.1, "PBEsol": 3.6, "RPBE": 3.7, "spread": 0.6}, "400 °C": {"r²SCAN": 7.7, "PBEsol": 8.0, "RPBE": 8.1, "spread": 0.4}}, "in_r²SCAN": {"with_no_vacancy": {"distance_from_the_site_Å": 0.2, "neighbours": {"N": {"count": 3, "shortest_Å": 2.12, "mean_Å": 2.13}, "Si": {"count": 1, "shortest_Å": 2.53, "mean_Å": 2.53}, "Zr": {"count": 7, "shortest_Å": 3.06, "mean_Å": 3.32}}, "charge_e": 1.28, "volume_Å³": 16.5, "moment_μB": 0.0}, "at_the_start": {"neighbours": {"N": {"count": 2, "shortest_Å": 2.22, "mean_Å": 2.24}, "Si": {"count": 1, "shortest_Å": 2.69, "mean_Å": 2.69}, "Zr": {"count": 3, "shortest_Å": 3.11, "mean_Å": 3.16}}, "charge_e": 0.65, "volume_Å³": 24.3, "moment_μB": 0.0}, "at_the_top": {"neighbours": {"N": {"count": 2, "shortest_Å": 2.29, "mean_Å": 2.34}, "Zr": {"count": 4, "shortest_Å": 3.08, "mean_Å": 3.14}}, "charge_e": 0.27, "volume_Å³": 27.7, "moment_μB": 0.0, "cell's_moment_μB": 0.5, "atoms_near": "N 1.87 0.88 -0.97; N -2.15 0.05 1.03; Si -1.40 -2.60 -0.72; Zr -1.15 -0.02 2.86; Zr -3.00 -0.19 -0.86; Zr 2.86 1.04 0.86; Zr -0.59 -1.11 -2.91; Si -0.17 2.58 1.85; N -0.20 -1.99 2.48"}, "moving_most_across_the_top": "the guest", "at_the_end": {"neighbours": {"N": {"count": 2, "shortest_Å": 2.13, "mean_Å": 2.28}, "Si": {"count": 1, "shortest_Å": 2.9, "mean_Å": 2.9}, "Zr": {"count": 4, "shortest_Å": 2.97, "mean_Å": 3.26}}, "volume_Å³": 24.5, "moment_μB": 0.0}, "jump_Å": 2.85, "neighbours_left_behind": 6, "other_atoms_that_moved_over_1_Å": [], "band": [[0.0, 0.0], [0.4, 0.15], [1.0, 0.58], [1.5, 0.73], [2.0, 0.65], [2.5, 0.39], [2.8, 0.3], [2.9, 0.28]], "moved_with_spin": false, "rise_in_the_cell's_pressure_from_start_to_top_GPa": 0.01, "estimated_change_at_a_relaxed_volume_eV": {"barrier": 0.0}}, "notes_on_the_results": {"doubts": ["At the start, a host atom lies over 1 Å from its place in the hop of the host's own atom."]}}, {"hop": 2, "cell": 2, "between_sites_of": "Zr", "doubts": ["Some of these results are doubtful; see the notes after them."], "barrier_eV": {"r²SCAN": 1.33, "PBEsol": 1.39, "RPBE": 1.19}, "end_over_start_eV": {"r²SCAN": 1.33, "PBEsol": 1.4, "RPBE": 1.22}, "substitution_energy_eV": {"r²SCAN": 4.97, "PBEsol": 4.92, "RPBE": 4.87}, "binding_to_the_vacancy_eV": {"r²SCAN": 0.03, "PBEsol": 0.12, "RPBE": 0.11}, "activation_over_the_host's_own_atom_eV": {"r²SCAN": -0.74, "PBEsol": -0.93, "RPBE": -0.7}, "barrier_of_the_host's_own_atom_eV": {"r²SCAN": 2.05, "PBEsol": 2.2, "RPBE": 1.78}, "vacancy's_formation_energy_with_no_guest_eV": {"r²SCAN": 2.21, "PBEsol": 2.77, "RPBE": 2.02}, "log10_of_the_hop's_rate_per_s": {"100 °C": {"r²SCAN": -5.1, "PBEsol": -5.9, "RPBE": -3.2, "spread": 2.7}, "400 °C": {"r²SCAN": 3.2, "PBEsol": 2.7, "RPBE": 4.2, "spread": 1.5}}, "in_r²SCAN": {"with_no_vacancy": {"distance_from_the_site_Å": 0.1, "neighbours": {"N": {"count": 5, "shortest_Å": 2.11, "mean_Å": 2.19}, "Si": {"count": 1, "shortest_Å": 2.87, "mean_Å": 2.87}, "Zr": {"count": 6, "shortest_Å": 3.01, "mean_Å": 3.14}}, "charge_e": 1.81, "volume_Å³": 12.5, "moment_μB": 0.0, "cell's_moment_μB": 0.4}, "at_the_start": {"neighbours": {"N": {"count": 5, "shortest_Å": 2.07, "mean_Å": 2.22}, "Si": {"count": 1, "shortest_Å": 2.8, "mean_Å": 2.8}, "Zr": {"count": 5, "shortest_Å": 3.09, "mean_Å": 3.18}}, "charge_e": 1.85, "volume_Å³": 13.2, "moment_μB": 0.0, "atoms_near": "N 0.98 -1.46 -1.09; N -0.23 -0.69 1.99; N -1.35 1.69 0.28; N 1.94 0.65 1.03; N 0.92 1.43 -1.73; Si -2.15 -1.02 -1.48; Zr -1.27 1.89 -2.08; Zr -1.07 1.24 2.62; Zr 1.85 -1.32 2.23; Zr 2.84 1.35 -0.74; Zr 1.20 -0.28 -3.05; Zr -3.48 0.83 0.35"}, "at_the_top": {"neighbours": {"N": {"count": 4, "shortest_Å": 2.03, "mean_Å": 2.14}, "Zr": {"count": 6, "shortest_Å": 3.01, "mean_Å": 3.25}}, "charge_e": 1.95, "volume_Å³": 13.7, "moment_μB": 0.0}, "moving_most_across_the_top": "the guest", "at_the_end": {"neighbours": {"N": {"count": 4, "shortest_Å": 2.04, "mean_Å": 2.12}, "Zr": {"count": 5, "shortest_Å": 3.02, "mean_Å": 3.17}}, "charge_e": 1.99, "volume_Å³": 13.3, "moment_μB": 0.0}, "jump_Å": 2.59, "neighbours_left_behind": 8, "other_atoms_that_moved_over_1_Å": [], "band": [[0.0, 0.0], [0.5, 0.09], [0.7, 0.2], [1.0, 0.6], [1.3, 0.85], [1.8, 0.49], [2.0, 0.52], [2.2, 0.95], [2.5, 1.43], [2.6, 1.43]], "moved_with_spin": false, "rise_in_the_cell's_pressure_from_start_to_top_GPa": 0.36, "estimated_change_at_a_relaxed_volume_eV": {"barrier": 0.01}}, "notes_on_the_results": {"doubts": ["The end lies under 0.05 eV below the top, on the band or in the single points, so the guest may fall straight back."]}}, {"hop": 3, "cell": 2, "between_sites_of": "Zr", "left_the_site": "With no vacancy beside it, the guest slid 2.0 Å off the site.", "no_binding": "The guest's places with and without the vacancy are 1.7 Å apart, so the difference between two sites might count as binding.", "barrier_eV": {"r²SCAN": 0.32, "PBEsol": 0.2, "RPBE": 0.22}, "end_over_start_eV": {"r²SCAN": -0.17, "PBEsol": -0.45, "RPBE": -0.02}, "substitution_energy_eV": {"r²SCAN": 2.99, "PBEsol": 3.29, "RPBE": 2.93}, "barrier_of_the_host's_own_atom_eV": {"r²SCAN": 0.39, "PBEsol": 0.32, "RPBE": 0.45}, "vacancy's_formation_energy_with_no_guest_eV": {"r²SCAN": 4.47, "PBEsol": 4.95, "RPBE": 3.87}, "log10_of_the_hop's_rate_per_s": {"100 °C": {"r²SCAN": 8.5, "PBEsol": 10.2, "RPBE": 9.9, "spread": 1.7}, "400 °C": {"r²SCAN": 10.7, "PBEsol": 11.6, "RPBE": 11.5, "spread": 0.9}}, "in_r²SCAN": {"with_no_vacancy": {"distance_from_the_site_Å": 2.0, "neighbours": {"Si": {"count": 2, "shortest_Å": 2.59, "mean_Å": 2.62}, "Zr": {"count": 5, "shortest_Å": 2.92, "mean_Å": 3.13}}, "charge_e": -0.35, "volume_Å³": 26.3, "moment_μB": 0.0}, "at_the_start": {"neighbours": {"N": {"count": 3, "shortest_Å": 2.05, "mean_Å": 2.19}, "Zr": {"count": 7, "shortest_Å": 2.82, "mean_Å": 3.22}}, "charge_e": 1.09, "volume_Å³": 18.5, "moment_μB": 0.0}, "at_the_top": {"neighbours": {"N": {"count": 2, "shortest_Å": 2.04, "mean_Å": 2.15}, "Zr": {"count": 5, "shortest_Å": 2.98, "mean_Å": 3.17}}, "charge_e": 1.08, "volume_Å³": 20.0, "moment_μB": 0.0, "atoms_near": "N -0.38 -0.07 2.00; N 2.22 0.18 0.39; N 0.42 -1.60 -1.96; N 1.05 -2.47 0.45; Zr -2.24 -0.03 -1.96; Zr 1.77 -1.42 2.15; Zr 0.82 0.35 -3.02; Zr 2.34 -1.84 -1.10; N 0.49 2.94 1.13; N 1.61 2.11 -2.11; Zr -0.19 1.82 2.90; N -3.10 -1.41 -0.78"}, "moving_most_across_the_top": "the guest", "at_the_end": {"neighbours": {"N": {"count": 5, "shortest_Å": 2.09, "mean_Å": 2.18}, "Zr": {"count": 7, "shortest_Å": 3.09, "mean_Å": 3.36}}, "charge_e": 2.1, "volume_Å³": 12.9, "moment_μB": 0.0}, "jump_Å": 2.48, "neighbours_left_behind": 6, "other_atoms_that_moved_over_1_Å": [], "band": [[0.0, 0.0], [0.2, 0.12], [0.7, 0.32], [1.2, 0.22], [1.5, -0.02], [2.1, -0.02], [2.3, -0.11], [2.1, -0.08], [2.0, 0.0], [2.4, -0.15], [2.5, -0.28]], "moved_with_spin": false, "rise_in_the_cell's_pressure_from_start_to_top_GPa": 0.0, "estimated_change_at_a_relaxed_volume_eV": {"barrier": 0.0}}}, {"hop": 4, "cell": 3, "between_sites_of": "Zr", "barrier_eV": {"PBEsol": 1.57, "RPBE": 1.38}, "end_over_start_eV": {"r²SCAN": 0.17, "PBEsol": 0.21, "RPBE": 0.2}, "substitution_energy_eV": {"r²SCAN": 4.97, "PBEsol": 4.75, "RPBE": 4.74}, "binding_to_the_vacancy_eV": {"r²SCAN": 0.05, "PBEsol": 0.01, "RPBE": -0.04}, "activation_over_the_host's_own_atom_eV": {"PBEsol": -1.27, "RPBE": -1.16}, "barrier_of_the_host's_own_atom_eV": {"r²SCAN": 2.83, "PBEsol": 2.83, "RPBE": 2.58}, "vacancy's_formation_energy_with_no_guest_eV": {"r²SCAN": 5.22, "PBEsol": 5.4, "RPBE": 4.23}, "log10_of_the_hop's_rate_per_s": {"100 °C": {"r²SCAN": -9.2, "PBEsol": -8.3, "RPBE": -5.7, "spread": 3.5}, "400 °C": {"r²SCAN": 0.9, "PBEsol": 1.4, "RPBE": 2.8, "spread": 1.9}}, "in_r²SCAN": {"with_no_vacancy": {"distance_from_the_site_Å": 0.1, "neighbours": {"N": {"count": 4, "shortest_Å": 2.07, "mean_Å": 2.1}, "Zr": {"count": 4, "shortest_Å": 3.18, "mean_Å": 3.36}}, "charge_e": 2.0, "volume_Å³": 14.9, "moment_μB": 0.0}, "at_the_start": {"neighbours": {"N": {"count": 4, "shortest_Å": 2.01, "mean_Å": 2.05}, "Zr": {"count": 3, "shortest_Å": 3.12, "mean_Å": 3.33}}, "charge_e": 2.07, "volume_Å³": 14.7, "moment_μB": 0.0, "atoms_near": "N 0.50 1.20 1.54; N -1.80 -0.59 0.78; N 0.71 0.85 -1.76; N 1.30 -1.48 0.67; N -1.81 -0.90 -2.28; Zr 1.37 -0.36 2.78; Zr -3.07 -1.15 -0.64; Zr -1.16 1.04 -3.18"}, "at_the_top": {"neighbours": {"N": {"count": 3, "shortest_Å": 1.93, "mean_Å": 1.97}, "Zr": {"count": 2, "shortest_Å": 3.33, "mean_Å": 3.36}}, "charge_e": 1.93, "volume_Å³": 17.8, "moment_μB": 0.0, "atoms_near": "N 1.70 0.13 0.90; N -0.84 -1.76 0.16; N -1.26 1.55 -0.33; Si -2.93 0.96 -0.40; N 1.95 0.03 -2.61; Zr 0.07 3.33 -0.11; Zr -2.00 -2.37 -1.36"}, "moving_most_across_the_top": "the guest", "at_the_end": {"neighbours": {"N": {"count": 5, "shortest_Å": 2.07, "mean_Å": 2.18}, "Zr": {"count": 4, "shortest_Å": 3.29, "mean_Å": 3.47}}, "charge_e": 2.14, "volume_Å³": 12.8, "moment_μB": 0.0}, "jump_Å": 3.13, "neighbours_left_behind": 4, "other_atoms_that_moved_over_1_Å": [], "band": [[0.0, 0.0], [0.1, 0.19], [0.1, 0.28], [0.5, 0.85], [1.1, 0.75], [1.2, 1.28], [1.2, 1.23], [1.8, 1.61], [2.6, 0.99], [3.1, 0.21], [3.1, 0.17]], "moved_with_spin": false, "rise_in_the_cell's_pressure_from_start_to_top_GPa": 0.23, "estimated_change_at_a_relaxed_volume_eV": {"barrier": -0.03}}}], "run_times": ["r²SCAN relaxations and elastic bands in our DFT code, for a hop into a vacancy, 4 runs (111 atoms): 23 to 46 s each on one H200.", "searches for lower electronic states, and single points in r²SCAN, PBEsol and RPBE, in our DFT code, 7 runs (111 to 112 atoms): 25 to 129 s each on one H200.", "a search for paths on the learned potential PET-MAD-S 1.6, 4 runs (111 atoms): 443 to 898 s each on 4 vCPUs (AMD EPYC).", "r²SCAN relaxations and elastic bands in our DFT code, for a hop into a vacancy, 4 runs (111 atoms): 27 to 61 s each on one H100.", "searches for lower electronic states, and single points in r²SCAN, PBEsol and RPBE, in our DFT code, 8 runs (111 to 112 atoms): 29 to 113 s each on one H100.", "r²SCAN relaxations in our DFT code, of a guest on the host's site, 4 runs (112 atoms): 126 to 291 s each on 8 vCPUs (AMD EPYC 9755).", "r²SCAN relaxation of an element's crystal in our DFT code, 2 runs (2 atoms): 12 to 33 s each on 8 vCPUs (AMD EPYC).", "PBEsol relaxation of an element's crystal in our DFT code, 2 runs (2 atoms): 8 to 26 s each on 8 vCPUs (AMD EPYC).", "RPBE relaxation of an element's crystal in our DFT code, 2 runs (2 atoms): 9 to 28 s each on 8 vCPUs (AMD EPYC)."]}